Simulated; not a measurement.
{"formula": "Ti3V2Al3", "space_group": "Immm", "property": "relaxed structure and formation energy", "method": {"name": "r²SCAN", "program": "dft", "known_error": "On magnetic metals in our tests, it missed measured formation enthalpies by 0.08 eV per atom and volumes by 2% on average. Its competing phases and elements may have used any of our builds. Put on one zero, their energies agreed within 0.13 meV per atom in nine of ten, but about one magnetic run in fifty ended in another state."}, "notes": ["A learned potential took the relaxation's first steps, and DFT finished it. No distortion of lower symmetry was looked for, except any that an order of spins or orbitals brings, so the crystal may be unstable against one.", "The hull is built from a list of measured and predicted phases of these elements, in the same method. Most of those were relaxed by a learned potential and then loosely by DFT, which in a few left the potential's cell as it was.", "In our tests the cohesive energies of 22 transition metals missed by 0.4 eV per atom on average, and a compound carries its elements' errors in proportion.", "The states at the Fermi level are averaged over about 0.1 eV.", "A label such as Ti1 counts that element's sites, in the structure's order.", "The formation energy is relative to ω-Ti (lower in r²SCAN than its usual form), bcc V and fcc Al.", "Our list of phases has no other structure of this formula, so none was compared.", "r²SCAN can give a metal moments that are too large, or that the real one lacks, and can choose the wrong order."], "structure": {"cell": {"a": 3.23, "b": 4.379, "c": 17.62}, "sites": [["Ti", "2a", 0, 0, 0], ["Ti", "4j", 0.5, 0, 0.3736], ["V", "4i", 0, 0, 0.2567], ["Al", "2c", 0.5, 0.5, 0], ["Al", "4j", 0.5, 0, 0.137]], "relaxed_in": "r²SCAN", "before_relaxation": {"source": "a calculated one from the Alexandria database", "space_group": "Immm", "cell": {"a": 3.388, "b": 4.246, "c": 17.261}, "sites": [["Ti", "2a", 0, 0, 0], ["Ti", "4j", 0.5, 0, 0.3735], ["V", "4i", 0, 0, 0.2552], ["Al", "2c", 0.5, 0.5, 0], ["Al", "4j", 0.5, 0, 0.1359]]}}, "values": {"formation_energy_eV_per_atom": -0.306, "energy_above_hull_meV_per_atom": 58, "cohesive_energy_eV_per_atom": 4.58, "band_gap_eV": 0.0, "states_at_fermi_level_per_eV_per_atom": 0.62, "unenhanced_sommerfeld_coefficient_mJ_per_K2_per_mol_of_atoms": 1.47, "density_g_per_cm3": 4.35, "volume_Å3_per_atom": 15.58, "magnetic_order": "antiferromagnetic", "kind_of_order_is_decided_in_this_method": true, "net_moment_μB_per_formula_unit": 0.0, "dimensions_of_bonding": 3, "is_polar": false, "nearest_neighbours_Å": {"Ti–V": 2.62, "V–Al": 2.66, "Ti–Al": 2.72}, "neighbours": {"Ti1": "8 Al (4 at 2.72 and 4 at 2.90 Å) and 6 Ti (4 at 3.12 and 2 at 3.23 Å)", "Ti2": "4 V (2 at 2.62 and 2 at 3.17 Å), 6 Al (4 at 2.73 and 2 at 2.75 Å) and 4 Ti (2 at 3.12 and 2 at 3.23 Å)", "V": "4 Ti (2 at 2.62 and 2 at 3.17 Å), 4 Al (2 at 2.66 and 2 at 2.88 Å) and 6 V (4 at 2.73 and 2 at 3.23 Å)", "Al1": "8 Ti (4 at 2.72 and 4 at 2.75 Å) and 6 Al (2 at 3.23 and 4 at 3.26 Å)", "Al2": "4 V (2 at 2.66 and 2 at 2.88 Å), 6 Ti (4 at 2.73 and 2 at 2.90 Å) and 4 Al (2 at 3.23 and 2 at 3.26 Å)"}, "lowest_mixture_of_other_formulas": [{"formula": "TiAl", "space_group": "P4/mmm", "share_of_atoms": 0.5, "formation_energy_eV_per_atom": -0.444, "structure_is_from": "the Materials Project"}, {"formula": "V3Al", "space_group": "Fm-3m", "share_of_atoms": 0.333, "formation_energy_eV_per_atom": -0.278, "structure_is_from": "our own calculations"}, {"formula": "Ti3Al", "space_group": "P6_3/mmc", "share_of_atoms": 0.167, "formation_energy_eV_per_atom": -0.296, "structure_is_from": "the Materials Project"}], "energy_above_that_mixture_meV_per_atom": 58}, "run_times": {"relaxation_and_ground_state": ["The learned potential PET-OMat, first guess at the structure, which DFT may not use (8 atoms): 10 s on 4 vCPUs (AMD EPYC).", "r²SCAN single point, 16 runs (8 atoms): from 7 s (80 k-points, spin-polarised) to 21 s (392 k-points, spin-polarised, light settings) on 4 vCPUs (AMD EPYC), summing to 4.0 min.", "r²SCAN single point, 15 runs (spin-polarised): from 10 s (16 atoms, 160 k-points, light settings) to 44 s (16 atoms, 196 k-points, light settings) on 16 vCPUs (AMD EPYC), summing to 4.5 min.", "r²SCAN relaxation, 9 runs (spin-polarised): from 8 s (8 atoms, 336 k-points, 2 steps) to 33 s (8 atoms, 720 k-points, 5 steps) on 16 vCPUs (AMD EPYC), summing to 3.2 min.", "r²SCAN single point, 3 runs (16 atoms, spin-polarised, light settings): from 18 s (200 k-points) to 34 s (162 k-points) on 16 vCPUs (AMD EPYC), summing to 76 s.", "r²SCAN single point with band energies (16 atoms, 352 k-points, bands at 200 k-points, spin-polarised): 29 s on 16 vCPUs (AMD EPYC).", "Together these used 2.8 vCPU-hours."]}}